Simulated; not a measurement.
{"formula": "La5Ag2Ga2", "space_group": "Cmce", "property": "orbital make-up of the electronic states", "method": {"name": "r²SCAN, with Löwdin's projections of the states", "program": "our DFT code", "known_error": "In our tests on 61 crystals, our DFT code and VASP agreed within 0.05 eV on a centre and 1 point on a share nine times in ten, but another choice of orbitals often changes a share by 10 to 60% of itself, and typically moves a centre by 0.1 eV, or by 0.3 for an early metal's d and 0.7 for a metal's p."}, "notes": ["Our DFT code projects the states on free atoms' orbitals, made orthogonal by Löwdin's method, and our own script averages over energy, so counts and shares are approximate.", "A shell's centre is the mean energy of the middle 80% of its filled states, over all its element's atoms, and its marks are the means around their 10% and 90% points. Its count includes its share of the bonds, so a formally empty shell has one too.", "Energies are from the Fermi level, and states are counted down to −12 eV, or −17 for La 5d, Ga 4s and Ga 4p. A shell may have gaps between its marks, so its centre is a mean and needn't be a level. Weight in a distant band can pull a mark far out, and the centre too.", "Densities of states are of both spins, and are converged to about 5%, except beside narrow peaks and in dips. Those at the Fermi level are averaged over about 0.1 eV, so beside a steep edge they take in its tail.", "The rest of the states lies in shells that aren't named, such as most elements' outer s, or in no orbital, as between the atoms. Most metals' empty p shells aren't projected on, so their neighbours' counts and shares take in part of that weight.", "The d shell of La is wide enough to take in part of the neighbours' states, so its weight in the filled states and at the Fermi level can be too high.", "The f shell of La is empty in the free atom, so its count is mixed in from other states, and its weight in the filled states and at the Fermi level depends much on the projection."], "structure": {"cell": {"a": 16.81, "b": 7.999, "c": 7.944}, "sites": [["La", "4a", 0, 0, 0], ["La", "16g", 0.1373, 0.1816, 0.3226], ["Ag", "8d", 0.213, 0, 0], ["Ga", "8f", 0, 0.1144, 0.6134]], "relaxed_in": "r²SCAN", "starting_structure": "a calculated one from the Alexandria database"}, "values": {"filled_shells": {"La 5d": {"electrons_per_atom": 2.1, "centre_eV": -1.38, "lower_mark_eV": -4.6, "upper_mark_eV": -0.1}, "La 4f": {"electrons_per_atom": 0.1, "centre_eV": -1.13, "lower_mark_eV": -4.6, "upper_mark_eV": -0.1}, "Ag 4d": {"electrons_per_atom": 9.7, "centre_eV": -5.12, "lower_mark_eV": -5.3, "upper_mark_eV": -4.9}, "Ga 4s": {"electrons_per_atom": 1.1, "centre_eV": -5.9, "lower_mark_eV": -7.0, "upper_mark_eV": -3.9}, "Ga 4p": {"electrons_per_atom": 2.2, "centre_eV": -1.35, "lower_mark_eV": -3.7, "upper_mark_eV": -0.4}}, "states_at_the_fermi_level_per_eV_per_atom": 1.16, "mean_states_per_eV_per_atom_in_ranges_from_the_fermi_level": {"−1.5 to 0 eV": 0.82, "−0.3 to 0 eV": 1.16, "0 to 0.3 eV": 0.99, "0 to 1.5 eV": 1.12}, "shares_at_the_fermi_level_percent": {"La 5d": 68, "Ga 4p": 11, "La 4f": 6, "Ag 4d": 1, "Ga 4s": 1, "the rest": 12}, "states_at_the_fermi_level_per_eV_per_atom_of_its_element": {"La 5d": 1.43, "La 4f": 0.12, "Ag 4d": 0.07, "Ga 4s": 0.032, "Ga 4p": 0.6}}, "ground_state": {"method": "r²SCAN", "program": "our DFT code", "energy_above_hull_meV_per_atom": 50, "magnetic_order": "none"}, "notes_on_the_results": {"notes": ["Within 1.5 eV of the Fermi level the density of states, per eV and atom and averaged over about 0.1 eV, is highest (1.68) at the upper end of that range. Within 1.5 eV of the Fermi level it is lowest (0.38) at −1.45 eV."]}, "run_times": {"this_property": ["Our DFT code, r²SCAN single point with density of states (18 atoms, 5×5×5 k-mesh, 9×9×9 k-mesh for the density of states): 2.1 min on 16 vCPUs (Intel Xeon)."]}}